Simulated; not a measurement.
{"formula": "Cs2HgCdCl6", "space_group": "Fm-3m", "property": "relaxed structure and formation energy", "method": {"name": "r²SCAN+rVV10", "program": "dft"}, "notes": ["The values with spin–orbit coupling rest on a further run, with no atom moved. All the others leave it out.", "The hull is built from a list of measured and predicted phases of these elements, in the same method. Most of those were relaxed by a learned potential and then loosely by DFT, which in a few left the potential's cell as it was.", "The formation energy is relative to bcc Cs, solid Hg, hcp Cd and Cl₂ molecules.", "Our list of phases has no other structure of this formula, so none was compared."], "caution": "Some of these results are doubtful; see the notes after them.", "structure": {"cell": {"a": 10.502}, "sites": [["Cs", "8c", 0.25, 0.25, 0.25], ["Hg", "4a", 0, 0, 0], ["Cd", "4b", 0.5, 0.5, 0.5], ["Cl", "24e", 0.2521, 0, 0]], "relaxed_in": "r²SCAN+rVV10", "before_relaxation": {"source": "a calculated one from the Alexandria database", "space_group": "I4/mmm", "cell": {"a": 7.731, "c": 10.651}, "sites": [["Cs", "4d", 0, 0.5, 0.25], ["Hg", "2a", 0, 0, 0], ["Cd", "2b", 0, 0, 0.5], ["Cl", "4e", 0, 0, 0.2315], ["Cl", "8h", 0.2637, 0.2637, 0]]}}, "values": {"formation_energy_eV_per_atom": -1.676, "energy_above_hull_meV_per_atom": 7, "cohesive_energy_eV_per_atom": 2.83, "band_gap_eV": 1.06, "gap_is_direct": true, "least_direct_gap_eV": 1.06, "density_g_per_cm3": 4.54, "volume_Å3_per_atom": 28.95, "magnetic_order": "none", "formation_energy_with_spin_orbit_eV_per_atom": -1.672, "band_gap_with_spin_orbit_eV": 1.03, "least_direct_gap_with_spin_orbit_eV": 1.03, "dimensions_of_bonding": 3, "is_polar": false, "nearest_neighbours_Å": {"Cd–Cl": 2.6, "Hg–Cl": 2.65, "Cs–Cl": 3.71}, "neighbours": {"Cs": "12 Cl at 3.71 Å [CsCl₁₂ cuboctahedron]", "Hg": "6 Cl at 2.65 Å [HgCl₆ octahedron]", "Cd": "6 Cl at 2.60 Å [CdCl₆ octahedron]", "Cl": "1 Cd at 2.60 Å, 1 Hg at 2.65 Å (Cd–Cl–Hg 180°) and 4 Cs at 3.71 Å"}, "lowest_mixture_of_other_formulas": [{"formula": "CsCdCl3", "space_group": "P6_3/mmc", "share_of_atoms": 0.5, "formation_energy_eV_per_atom": -1.864, "structure_is_from": "the Materials Project"}, {"formula": "CsHgCl3", "space_group": "P3_2", "share_of_atoms": 0.5, "formation_energy_eV_per_atom": -1.502, "structure_is_from": "the Materials Project"}], "energy_above_that_mixture_meV_per_atom": 7}, "notes_on_the_results": {"notes": ["DFT reaches this structure both by itself and after a learned potential has taken the relaxation's first steps. No distortion of lower symmetry was looked for, except any that an order of spins or orbitals brings, so the crystal may be unstable against one.", "The crystal's relaxation began in space group I4/mmm with 10 atoms in the primitive cell, and ended within 0.03 Å of the higher symmetry of space group Fm-3m.", "Through its 6 Cl, Hg shares corners with 6 Cd. Through its 6 Cl, Cd shares corners with 6 Hg. That count leaves out Cs.", "No moments survive from a start with parallel spins.", "The band gap is direct, at Γ.", "At its size, the gap in r²SCAN+rVV10 is typically 20 to 40% too narrow, by our tests, and can be under half the real one."], "on_the_method": {"known_error": "On compounds with a large volume per atom in our tests, it missed measured formation enthalpies by 0.06 eV per atom and volumes by 1.7% on average. Its competing phases and elements may have used any of our builds. Put on one zero, their energies agreed within 0.13 meV per atom in nine of ten, but about one magnetic run in fifty ended in another state."}}, "run_times": {"relaxation_and_ground_state": ["The learned potential PET-MAD, first guess at the structure, which DFT may not use (10 atoms): 12 s on 4 vCPUs (AMD EPYC).", "r²SCAN+rVV10 single point, 3 runs (10 atoms, 3×3×3 k-mesh): from 6 s (spin-polarised) to 8 s on 4 vCPUs, summing to 20 s.", "r²SCAN+rVV10 relaxation, 3 runs (10 atoms, 3×3×3 k-mesh): from 10 s (5 steps) to 13 s (6 steps) on 4 vCPUs, summing to 36 s.", "r²SCAN+rVV10 relaxation (10 atoms, 5×5×5 k-mesh, 2 steps): 4 s on 16 vCPUs (AMD EPYC).", "r²SCAN+rVV10 single point with band energies, 2 runs (10 atoms, 3×3×3 k-mesh): 6 s (bands at 14 k-points) and 14 s (bands at 37 k-points) on 4 vCPUs.", "r²SCAN+rVV10+SOC single point with band energies (10 atoms, 3×3×3 k-mesh, bands at 7 k-points): 5 s on 16 vCPUs (AMD EPYC).", "Together these used 8.3 vCPU-minutes."]}}